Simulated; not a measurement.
{"formula": "CdC5ONH5Cl2", "space_group": "C2/c", "property": "Seebeck coefficient against doping and temperature", "of": {"carriers": "holes"}, "method": {"name": "Boltzmann equation at a constant relaxation time, on r²SCAN's bands with spin–orbit coupling and without rVV10", "program": "The DFT code and BoltzTraP2 26.3.1", "known_error": "In our only tests with gaps over 1 eV in r²SCAN, on three oxides and TiCoSb, whose gaps reach 2.2 eV, it fell short of all 14 measured coefficients, typically by a third."}, "notes": ["BoltzTraP2 interpolated the bands from 101 k-points that symmetry leaves distinct, and misses further points near the edges by about 1 meV.", "Each mass is that of one parabolic band with as many holes and the same conductivity or Seebeck coefficient.", "While one sign of carrier conducts, the coefficient depends on how the relaxation time changes with energy, and not on its length. The second set of values has scattering in proportion to the density of states, which in doped crystals missed measurements by more, nearly always falling short, and sometimes had the wrong sign.", "The highest power factor is sought among the dopings of 10¹⁷ to 10²¹ per cm³ that give the coefficient the carriers' own sign, and leave the Fermi level within 0.5 eV of the gap.", "Doping only moves the Fermi level in the static crystal's bands, which is crude at 10²¹ per cm³. Phonon drag and polarons are left out, and whether the crystal can be so doped or so heated isn't calculated.", "The remaining notes are on the crystal's structure and ground state.", "The gap in r²SCAN+rVV10 is typically 20 to 30% too narrow, by our tests."], "caution": "Some of these results are doubtful; see the notes after them.", "structure": {"cell": {"a": 9.147, "b": 15.418, "c": 6.68, "beta": 127.26}, "sites": [["N", "4e", 0, 0.3679, 0.25], ["H", "4e", 0, 0.4339, 0.25], ["H", "8f", 0.0885, 0.2031, 0.6323], ["H", "8f", 0.0882, 0.3651, 0.6174], ["Cd", "4a", 0, 0, 0], ["C", "4e", 0, 0.1887, 0.25], ["C", "8f", 0.0478, 0.2367, 0.4633], ["C", "8f", 0.0486, 0.3252, 0.4585], ["O", "4e", 0, 0.105, 0.25], ["Cl", "8f", 0.2453, 0.0612, 0.9562]], "relaxed_in": "r²SCAN+rVV10", "starting_structure": "a measured one from the Crystallography Open Database"}, "values": {"net_doping_per_cm3": [1e+18, 1e+19, 1e+20, 1e+21], "seebeck_coefficient_microvolt_per_K": {"300 K": [697, 499, 303, 115], "600 K": [743, 545, 346, 140], "900 K": [755, 556, 357, 148]}, "seebeck_coefficient_with_scattering_by_density_of_states_microvolt_per_K": {"300 K": [658, 460, 273, 137], "600 K": [750, 551, 354, 156], "900 K": [762, 564, 365, 156]}, "seebeck_coefficient_by_axis_microvolt_per_K": {"best conducting": {"300 K": [708, 510, 314, 121], "600 K": [748, 550, 351, 143], "900 K": [757, 558, 359, 148]}, "second": {"300 K": [618, 420, 221, 18], "600 K": [673, 474, 276, 77], "900 K": [716, 517, 319, 130]}, "third": {"300 K": [622, 423, 225, 25], "600 K": [675, 477, 278, 79], "900 K": [734, 536, 339, 164]}}, "conductivity_over_relaxation_time_1e18_per_ohm_m_s": {"300 K": [0.0069, 0.069, 0.68, 6.1], "600 K": [0.0059, 0.059, 0.58, 5.4], "900 K": [0.0051, 0.051, 0.5, 4.6]}, "conductivity_over_relaxation_time_by_axis_1e18_per_ohm_m_s": {"best conducting": {"300 K": [0.018, 0.18, 1.8, 17], "600 K": [0.016, 0.16, 1.6, 16], "900 K": [0.014, 0.14, 1.4, 13]}, "second": {"300 K": [0.0016, 0.016, 0.15, 0.63], "600 K": [0.00073, 0.0073, 0.069, 0.42], "900 K": [0.00049, 0.0048, 0.047, 0.34]}, "third": {"300 K": [0.0011, 0.011, 0.098, 0.44], "600 K": [0.0005, 0.005, 0.048, 0.3], "900 K": [0.00035, 0.0034, 0.033, 0.25]}}, "fermi_level_below_the_valence_band_top_eV": {"300 K": [-0.15, -0.09, -0.02, 0.06], "600 K": [-0.34, -0.23, -0.1, 0.04], "900 K": [-0.55, -0.37, -0.19, 0.01]}, "conductivity_mass_in_electron_masses": {"300 K": [4.1, 4.1, 4.2, 4.7], "600 K": [4.8, 4.8, 4.8, 5.2], "900 K": [5.5, 5.5, 5.6, 6.1]}, "seebeck_mass_in_electron_masses": {"300 K": [4.8, 4.8, 4.8, 4.3], "600 K": [3.5, 3.5, 3.4, 2.8], "900 K": [2.5, 2.5, 2.5, 2.0]}, "highest_power_factor_over_relaxation_time_1e10_W_per_m_K2_s": {"300 K": 9.4, "600 K": 12, "900 K": 11}, "doping_at_that_power_factor_per_cm3": {"300 K": 5e+20, "600 K": 6e+20, "900 K": 6e+20}, "seebeck_coefficient_at_that_power_factor_microvolt_per_K": {"300 K": 172, "600 K": 190, "900 K": 196}, "gap_of_these_bands_eV": 3.77}, "ground_state": {"method": "r²SCAN+rVV10", "program": "dft", "energy_above_hull_meV_per_atom": 171, "magnetic_order": "none"}, "notes_on_the_results": {"notes": ["The bands have a gap of 3.77 eV, against a gap of 3.77 eV without spin–orbit coupling.", "Within 0.3 eV of their top, the valence bands have maxima at the zone-boundary point k = (0, 1, 0) (one valley). Here k is in the reciprocal axes of the conventional cell. Valleys with a barrier of under 15 meV between them count as one.", "The values without an axis are for grains of all orientations side by side. In so low a symmetry the axes are the conductivity's principal ones, which are found anew at each doping and temperature. It can conduct under 5% as well along the second and along the third as it does at best, so the coefficient there is of little use."]}, "run_times": {"this_property": ["r²SCAN single point (30 atoms, 36 k-points): 16 s on 4 vCPUs (AMD EPYC).", "r²SCAN single point (30 atoms, 120 k-points): 14 s on 16 vCPUs (AMD EPYC).", "r²SCAN single point with band energies, 2 runs (30 atoms, 36 k-points): 11 s (bands at 31 k-points) and 15 s (bands at 64 k-points) on 16 vCPUs (AMD EPYC).", "r²SCAN+SOC single point with band energies, 2 runs (30 atoms, 36 k-points): 32 s (bands at 39 k-points) and 54 s (bands at 94 k-points) on 16 vCPUs (AMD EPYC).", "BoltzTraP2, band interpolation and Boltzmann transport (30 atoms, 13 bands, 101 irreducible k-points): 4 s on 4 vCPUs (Intel Xeon).", "BoltzTraP2, band interpolation and search for valleys (30 atoms, 13 bands, 101 irreducible k-points): 2 s on 4 vCPUs (Intel Xeon).", "Together these used 35 vCPU-minutes."]}}